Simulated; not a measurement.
{"formula": "LiCuRhF6", "space_group": "C2/c", "property": "Bader charges", "method": {"name": "r²SCAN+U (U = 3 eV on Cu), with Bader's analysis of the density", "program": "our DFT code", "known_error": "In our tests on over 100 crystals, our DFT code's and VASP's mean charges of an element differed by 0.01 e in the median, and by about 0.3 e at most, in perchlorates, where our DFT code's match a calculation with all the electrons."}, "notes": ["A Bader charge is not an oxidation state: in a salt it's usually smaller, and in an alloy it also counts how the atoms share the space.", "Our own script averages the atoms' charges, and gives any maximum of the density on a bond between two like atoms of a non-metal or metalloid to those atoms.", "The remaining notes are on the crystal's structure and ground state.", "In our tests on five chlorides and bromides, the gap in r²SCAN with a U was up to 1.5 eV too narrow. We have tested no fluoride, whose gap may be several eV too narrow.", "r²SCAN+U can choose the wrong magnetic order, or give one to a crystal that really has none.", "Where Cu is beyond divalent, the gap and the moments can be false: r²SCAN with a U gave both to LaCuO₃, whose films are paramagnetic metals (Wang et al., arXiv:2504.07369, 2025).", "With a U, an order of the d orbitals can distort a crystal far more than it really does."], "values": {"mean_charges_e": {"Li": 0.92, "Cu": 1.48, "Rh": 1.68, "F": -0.68}, "mean_basin_volumes_Å3": {"Li": 2.8, "Cu": 8.9, "Rh": 11.8, "F": 12.2}}, "structure": {"cell": {"a": 4.925, "b": 8.816, "c": 8.925, "beta": 92.28}, "sites": [["Li", "4e", 0, 0.3278, 0.25], ["Cu", "4a", 0, 0, 0], ["Rh", "4e", 0, 0.662, 0.25], ["F", "8f", 0.1735, 0.1642, 0.3727], ["F", "8f", 0.1755, 0.4963, 0.3737], ["F", "8f", 0.1771, 0.1762, 0.8688]], "relaxed_in": "r²SCAN+U (U = 3 eV on Cu)", "starting_structure": "a calculated one from the Alexandria database"}, "ground_state": {"method": "r²SCAN+U", "program": "our DFT code", "energy_above_hull_meV_per_atom": 11, "magnetic_order": "antiferromagnetic"}, "notes_on_the_results": {"notes": ["The remaining notes are on the crystal's structure and ground state.", "The crystal's relaxation began in space group P-31c with 18 atoms in the primitive cell, and didn't keep that symmetry."]}, "run_times": {"this_property": ["Our DFT code, r²SCAN+U single point with Bader charges (18 atoms, 245 k-points, spin-polarised): 1.8 min on 16 vCPUs (Intel Xeon)."]}}